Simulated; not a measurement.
{"formula": "RbInAs2O7", "space_group": "P-1", "property": "orbital make-up of the electronic states", "method": {"name": "r²SCAN, with Löwdin's projections of the states", "program": "our DFT code", "known_error": "In our tests on 61 crystals, our DFT code and VASP agreed within 0.05 eV on a centre and 1 point on a share nine times in ten, but another choice of orbitals often changes a share by 10 to 60% of itself, and typically moves a centre by 0.1 eV, or by 0.3 for an early metal's d and 0.7 for a metal's p."}, "notes": ["Our DFT code projects the states on free atoms' orbitals, made orthogonal by Löwdin's method, and our own script averages over energy, so counts and shares are approximate.", "A shell's centre is the mean energy of the middle 80% of its filled states, over all its element's atoms, and its marks are the means around their 10% and 90% points. Its count includes its share of the bonds, so a formally empty shell has one too.", "What a shell has below the lowest energy that is counted, as in the 2s bands of N, O and F, is left out, so its count can be short.", "Energies are from the valence-band top, and states are counted down to −12 eV, or −17 for Rb 4p, In 5s and As 4s. A shell may have gaps between its marks, so its centre is a mean and needn't be a level. Weight in a distant band can pull a mark far out, and the centre too.", "The shares of the highest filled and the lowest empty state are means over any states that are degenerate with them. Those within 0.3 eV can differ, since a flatter band nearby can outweigh that state.", "These states are calculated without spin–orbit coupling, which would split In 5p and Rb 4p.", "The remaining notes are on the crystal's structure and ground state.", "The gap in r²SCAN is typically 20 to 30% too narrow, by our tests."], "caution": "Some of these results are doubtful; see the notes after them.", "values": {"filled_shells": {"Rb 4p": {"electrons_per_atom": 6.0, "centre_eV": -7.88, "lower_mark_eV": -8.0, "upper_mark_eV": -7.7}, "In 5s": {"electrons_per_atom": 0.5, "centre_eV": -5.31, "lower_mark_eV": -8.1, "upper_mark_eV": -2.2}, "In 5p": {"electrons_per_atom": 0.7, "centre_eV": -3.66, "lower_mark_eV": -7.0, "upper_mark_eV": -1.3}, "As 4s": {"electrons_per_atom": 0.5, "centre_eV": -8.21, "lower_mark_eV": -9.8, "upper_mark_eV": -6.0}, "As 4p": {"electrons_per_atom": 1.2, "centre_eV": -4.29, "lower_mark_eV": -6.4, "upper_mark_eV": -2.1}, "O 2p": {"electrons_per_atom": 5.0, "centre_eV": -1.94, "lower_mark_eV": -5.6, "upper_mark_eV": -0.3}}, "shares_within_0.3_eV_of_the_valence_band_top_percent": {"O 2p": 98, "the rest": 2}, "shares_within_0.3_eV_of_the_conduction_band_bottom_percent": {"O 2p": 20, "In 5s": 19, "As 4s": 17, "In 5p": 1, "the rest": 43}, "shares_of_the_highest_filled_state_percent": {"O 2p": 98, "As 4p": 1, "the rest": 2}, "shares_of_the_lowest_empty_state_percent": {"In 5s": 19, "O 2p": 17, "As 4s": 16, "the rest": 47}}, "structure": {"cell": {"a": 7.874, "b": 8.701, "c": 10.54, "alpha": 88.76, "beta": 89.9, "gamma": 74.3}, "sites": [["Rb", "2i", 0.1613, 0.4586, 0.1805], ["Rb", "2i", 0.1906, 0.943, 0.3143], ["In", "2i", 0.2346, 0.2318, 0.6015], ["In", "2i", 0.2372, 0.7386, 0.9055], ["As", "2i", 0.127, 0.6687, 0.6016], ["As", "2i", 0.1556, 0.1489, 0.9263], ["As", "2i", 0.4305, 0.3267, 0.8592], ["As", "2i", 0.448, 0.7982, 0.6319], ["O", "2i", 0.0064, 0.2835, 0.0081], ["O", "2i", 0.0081, 0.7788, 0.4836], ["O", "2i", 0.0772, 0.7744, 0.7347], ["O", "2i", 0.1062, 0.1755, 0.7718], ["O", "2i", 0.107, 0.4846, 0.617], ["O", "2i", 0.1896, 0.9653, 0.9871], ["O", "2i", 0.2672, 0.4927, 0.8726], ["O", "2i", 0.3327, 0.9751, 0.574], ["O", "2i", 0.3424, 0.2591, 0.4178], ["O", "2i", 0.3485, 0.6584, 0.5647], ["O", "2i", 0.3608, 0.1878, 0.9556], ["O", "2i", 0.3752, 0.6635, 0.0849], ["O", "2i", 0.4529, 0.7683, 0.7898], ["O", "2i", 0.4547, 0.2533, 0.7121]], "relaxed_in": "r²SCAN", "starting_structure": "a calculated one from the Materials Project"}, "ground_state": {"method": "r²SCAN", "program": "our DFT code", "energy_above_hull_meV_per_atom": 0, "magnetic_order": "none"}, "notes_on_the_results": {"notes": ["The highest energy at which Rb 4p holds most of the states is −7.67 eV, with no empty range between that and the next filled states.", "The rest of the states lies in shells that aren't named, such as most elements' outer s, or in no orbital, as between the atoms. At the conduction-band bottom it is so large that the named shells are a poor description. Most metals' empty p shells aren't projected on, so their neighbours' counts and shares take in part of that weight."]}, "run_times": {"this_property": ["Our DFT code, r²SCAN single point with density of states (44 atoms, 36 k-points, 336-point k-mesh for the density of states): 3.5 min on 16 vCPUs (AMD EPYC)."]}}